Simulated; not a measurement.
{"formula": "Sr4Ti3Nb2O15", "space_group": "R-3m", "property": "refractive index and optical absorption", "method": {"name": "r²SCAN by independent particles, moved to HSE06's gap, without excitons, local fields, phonons or spin–orbit coupling", "program": "dft", "known_error": "In our tests on 54 crystals with direct gaps over 1.2 eV, it missed the refractive index measured below the gap by 3% on average, while Abbe numbers were about a quarter too high, and absorption near the edge was often only half the measured."}, "notes": ["The onsets share the error of HSE06's gap. In our tests on 25 oxides of early transition metals to which it gave 2 to 4 eV, HSE06 missed the measured gap, mostly an edge of absorption, by 0.4 eV on average, and was usually too wide.", "The remaining notes are on the crystal's structure and ground state.", "The gap in r²SCAN is typically 20 to 30% too narrow, by our tests."], "structure": {"cell": {"a": 5.551, "c": 34.091}, "sites": [["Sr", "6c", 0, 0, 0.0988], ["Sr", "6c", 0, 0, 0.3013], ["Ti", "3a", 0, 0, 0], ["Ti", "6c", 0, 0, 0.4], ["Nb", "6c", 0, 0, 0.2001], ["O", "9d", 0.5, 0, 0.5], ["O", "18h", 0.1634, 0.8366, 0.2357], ["O", "18h", 0.1666, 0.8334, 0.0331]], "relaxed_in": "r²SCAN", "starting_structure": "a calculated one from the Materials Project"}, "values": {"refractive_index_at_long_wavelengths": 2.23, "electronic_permittivity": 4.98, "refractive_index_at_589_nm": 2.33, "birefringence_at_long_wavelengths": 0.005, "birefringence_at_589_nm": 0.005, "abbe_number": 17, "onset_of_direct_absorption_at_1_per_μm_eV": 3.6, "onset_above_band_gap_eV": 0.48, "onset_of_direct_absorption_at_10_per_μm_eV": 3.92, "direct_absorption_at_589_nm_per_μm": 0, "efficiency_of_an_ideal_solar_cell_0.5_μm_thick_by_direct_absorption_percent": 0.9}, "ground_state": {"method": "r²SCAN", "program": "dft", "energy_above_hull_meV_per_atom": 31, "magnetic_order": "none"}, "notes_on_the_results": {"notes": ["Every transition is moved up by 0.99 eV, which makes the least direct gap 3.19 eV, as in HSE06. The band gap in HSE06 is 3.12 eV, and without phonons nothing is absorbed between the two.", "The transition across r²SCAN's least direct gap, at Γ, is forbidden or nearly so: its Kane energy 2|p|²/m is under 0.01 eV. The first transition at that point whose mean Kane energy is 1 eV or more lies 0.40 eV higher.", "Direct absorption that is under 1 per μm, but can still matter in a thick piece, begins at the least direct gap of 3.19 eV.", "The polarisations' onsets lie close together: their spread, from where one reaches 1 per μm to where all do, is 0.05 eV.", "Up to 10 eV, the mean ε₂, smoothed, has a peak of 7.7 at 5.8 eV.", "Sunlight (AM1.5G) offers 1.3 mA/cm² above the band gap of 3.12 eV, of which a film 500 nm thick on a mirror, with no reflection at its front, absorbs 0.3 by direct transitions. With only the radiative loss of a perfect absorber with that gap, a film's efficiency would be 0.9%."]}, "run_times": {"this_property": ["HSE06 single point with band energies (24 atoms, 32 k-points, bands at 1 k-point): 87 s on 16 vCPUs (Intel Xeon).", "r²SCAN single point with independent-particle optics, 2 runs (24 atoms, 50 k-points): 24 s (1 k-point for the optics, 79 empty bands) and 14 min (113 empty bands) on 4 vCPUs (AMD EPYC).", "Together these used 80 vCPU-minutes."]}}